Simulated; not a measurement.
{"formula": "La2SnO5", "space_group": "Pbam", "property": "electric field gradients and quadrupole couplings", "method": {"name": "r²SCAN", "program": "dft", "known_error": "In our tests on 74 crystals, 83 quadrupole couplings of various elements lay typically 10% from the measured ones, and within 25% four times in five, though small ones can be far off."}, "notes": ["The gradients are for atoms at rest. Vzz is the tensor's principal value of largest size. A coupling is the size of eQVzz/h, for the isotope's tabulated quadrupole moment Q (Stone, IAEA, INDC(NDS)-0833, 2021). A site's number counts its element's sites in the structure's order.", "Spin–orbit coupling is left out, which can move the gradients at and beside Sn. In our tests it moved some heavy elements' by next to nothing, and Bi's in Bi₂Se₃ by over half.", "The remaining notes are on the crystal's structure and ground state.", "The gap in r²SCAN is typically 20 to 30% too narrow, by our tests."], "values": {"sites": {"La": {"Vzz_1e21_V_per_m2": 8.34, "asymmetry": 0.36, "Vzz_axis": "at 88° to its shortest bond (to O)", "isotope": "139La", "quadrupole_coupling_size_MHz": 41.5, "highest_NQR_line_MHz": 8.78}, "Sn": {"Vzz_1e21_V_per_m2": 11.4, "asymmetry": 0.28}, "O1": {"Vzz_1e21_V_per_m2": -2.17, "asymmetry": 0.67, "isotope": "17O", "quadrupole_coupling_size_MHz": 1.34, "highest_NQR_line_MHz": 0.374}, "O2": {"Vzz_1e21_V_per_m2": 6.17, "asymmetry": 0.68, "isotope": "17O", "quadrupole_coupling_size_MHz": 3.82, "highest_NQR_line_MHz": 1.07}, "O3": {"Vzz_1e21_V_per_m2": 4.95, "asymmetry": 0.07, "isotope": "17O", "quadrupole_coupling_size_MHz": 3.07, "highest_NQR_line_MHz": 0.919}}}, "structure": {"cell": {"a": 6.606, "b": 9.72, "c": 3.393}, "sites": [["La", "4g", 0.0582, 0.3322, 0], ["Sn", "2b", 0, 0, 0.5], ["O", "2d", 0, 0.5, 0.5], ["O", "4g", 0.1692, 0.0732, 0], ["O", "4h", 0.1455, 0.8111, 0.5]], "relaxed_in": "r²SCAN", "starting_structure": "a calculated one from the Open Quantum Materials Database"}, "ground_state": {"method": "r²SCAN", "program": "dft", "energy_above_hull_meV_per_atom": 80, "magnetic_order": "none"}, "run_times": {"this_property": ["r²SCAN single point with electric field gradients (16 atoms, 180 k-points): 18 s on 4 vCPUs (AMD EPYC)."]}}